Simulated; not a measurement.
{"formula": "LaInS3", "space_group": "Pnma", "property": "phonon spectrum", "method": {"name": "harmonic phonons by finite displacements in r²SCAN", "program": "The DFT code for the forces and phonopy 4.13 for the interpolation, with our own scripts for the force constants and sums", "known_error": "In our tests of r²SCAN on insulators without moments, the highest optical frequency at Γ, without any longitudinal shift, was typically 1.3% from the measured one (91 crystals) and the entropy at 298 K 1.2% (62), with nine in ten within about 6 and 4%, but one soft polar mode was 30% too low."}, "notes": ["The force constants are from frozen waves at 8 distinct wavevectors, on a superlattice that is at least 8 Å across.", "The LO–TO splitting is from Born charges and ε∞ found by perturbation theory with r²SCAN.", "The optical frequencies at Γ are without the shift of the longitudinal modes.", "On a superlattice under 10 Å across the displacements may be off by 5% or more, since it has few of the long waves on which they rest.", "The sums over the modes are given whether or not the crystal survives to each temperature, and leave out anharmonicity and thermal expansion.", "An instability between the calculated wavevectors could be missed, as could a weak one to a uniform strain.", "The Debye temperature is that of a Debye spectrum with the same mean frequency, and can lie far from the usual one, which rests on the sound waves.", "The dispersion's lines are in the reciprocal axes of the conventional cell, and run from Γ up to the wave that doubles the primitive cell. A point with * is interpolated, which is least sure for the lowest branches, and can make a real mode imaginary. At ζ = 0 the longitudinal modes have their shift for that direction. On a superlattice under 10 Å across, a low mode with * can be off by half or more, as one was in our test of HfVGe.", "Wavevectors q are in the reciprocal axes of the conventional cell.", "The remaining notes are on the crystal's structure and ground state.", "The gap in r²SCAN is typically 20 to 30% too narrow, by our tests."], "structure": {"cell": {"a": 8.061, "b": 4.034, "c": 13.656}, "sites": [["La", "4c", 0.0942, 0.25, 0.1692], ["In", "4c", 0.3387, 0.25, 0.9414], ["S", "4c", 0.1824, 0.25, 0.783], ["S", "4c", 0.3491, 0.25, 0.5118], ["S", "4c", 0.4756, 0.25, 0.1151]], "relaxed_in": "r²SCAN", "starting_structure": "a calculated one from the Open Quantum Materials Database"}, "values": {"has_imaginary_modes": false, "highest_frequency_cm-1": 324, "optical_frequencies_at_gamma_cm-1": [55, 56, 57, 63, 72, 73, 74, 74, 79, 80, 81, 84, 97, 100, 116, 118, 122, 123, 130, 132, 142, 145, 151, 152, 159, 163, 165, 166, 167, 174, 181, 184, 189, 192, 203, 217, 220, 224, 225, 226, 228, 228, 245, 248, 248, 264, 264, 267, 277, 281, 285, 295, 297, 311, 319, 323, 323], "highest_longitudinal_frequency_at_gamma_cm-1": 324, "frequencies_at_zone_boundary_cm-1": {"q = (0, 0, 1/2)": [32, 32, 34, 34, 61, 61, 68, 68, 72, 72, 74, 74, 80, 80, 82, 82, 109, 109, 116, 116, 137, 137, 138, 138, 151, 151, 161, 161, 162, 162, 164, 164, 183, 183, 187, 187, 193, 193, 222, 222, 226, 226, 235, 235, 237, 237, 261, 261, 264, 264, 272, 272, 290, 290, 303, 303, 321, 321, 323, 323], "q = (1/2, 0, 0)": [48, 48, 53, 53, 65, 65, 67, 67, 72, 72, 72, 72, 77, 77, 86, 86, 100, 100, 116, 116, 125, 125, 139, 139, 149, 149, 161, 161, 165, 165, 173, 173, 182, 182, 196, 196, 202, 202, 216, 216, 222, 222, 232, 232, 240, 240, 257, 257, 259, 259, 278, 278, 290, 290, 298, 298, 315, 315, 324, 324], "q = (1/2, 0, 1/2)": [52, 52, 54, 54, 57, 57, 61, 61, 74, 74, 74, 74, 77, 77, 94, 94, 96, 96, 116, 116, 127, 127, 139, 139, 148, 148, 162, 162, 163, 163, 174, 174, 179, 179, 195, 195, 199, 199, 222, 222, 227, 227, 228, 228, 240, 240, 259, 259, 262, 262, 266, 266, 296, 296, 298, 298, 318, 318, 321, 321], "q = (1/2, 1/2, 0)": [66, 66, 66, 66, 74, 74, 74, 74, 86, 86, 86, 86, 102, 102, 102, 102, 124, 124, 124, 124, 154, 154, 154, 154, 159, 159, 159, 159, 174, 174, 174, 174, 180, 180, 180, 180, 198, 198, 198, 198, 230, 230, 230, 230, 260, 260, 260, 260, 281, 281, 281, 281, 288, 288, 288, 288, 313, 313, 313, 313], "q = (1/2, 1/2, 1/2)": [66, 66, 66, 66, 75, 75, 75, 75, 86, 86, 86, 86, 101, 101, 101, 101, 125, 125, 125, 125, 154, 154, 154, 154, 160, 160, 160, 160, 175, 175, 175, 175, 180, 180, 180, 180, 196, 196, 196, 196, 232, 232, 232, 232, 257, 257, 257, 257, 280, 280, 280, 280, 290, 290, 290, 290, 313, 313, 313, 313], "q = (0, 1/2, 1/2)": [68, 68, 71, 71, 75, 75, 75, 75, 86, 86, 88, 88, 97, 97, 102, 102, 122, 122, 136, 136, 138, 138, 153, 153, 157, 157, 167, 167, 170, 170, 174, 174, 188, 188, 190, 190, 201, 201, 201, 201, 222, 222, 236, 236, 253, 253, 253, 253, 273, 273, 282, 282, 292, 292, 296, 296, 307, 307, 317, 317], "q = (0, 1/2, 0)": [69, 69, 70, 70, 74, 74, 77, 77, 86, 86, 87, 87, 95, 95, 103, 103, 124, 124, 132, 132, 142, 142, 152, 152, 159, 159, 161, 161, 172, 172, 181, 181, 181, 181, 192, 192, 203, 203, 204, 204, 208, 208, 247, 247, 247, 247, 255, 255, 276, 276, 280, 280, 290, 290, 295, 295, 309, 309, 317, 317]}, "dispersion_cm-1": {"(ζ, 0, 0)": {"ζ = 0": [0, 0, 0, 55, 56, 57, 63, 72, 73, 74, 75, 79, 81, 82, 84, 97, 101, 117, 118, 122, 123, 130, 132, 142, 145, 151, 159, 163, 165, 166, 167, 174, 177, 184, 189, 192, 203, 213, 220, 224, 225, 226, 227, 228, 228, 247, 248, 264, 264, 267, 277, 281, 285, 291, 295, 299, 311, 319, 323, 324], "ζ = 1/4*": [27, 29, 45, 55, 58, 59, 66, 70, 70, 71, 75, 76, 78, 80, 81, 95, 103, 112, 114, 121, 123, 127, 136, 140, 150, 151, 161, 162, 164, 165, 172, 179, 180, 180, 180, 194, 202, 210, 220, 221, 223, 223, 230, 233, 233, 242, 251, 262, 262, 263, 276, 282, 285, 291, 296, 299, 312, 318, 323, 324], "ζ = 1/2": [48, 48, 53, 53, 65, 65, 67, 67, 72, 72, 72, 72, 77, 77, 86, 86, 100, 100, 116, 116, 125, 125, 139, 139, 149, 149, 161, 161, 165, 165, 173, 173, 182, 182, 196, 196, 202, 202, 216, 216, 222, 222, 232, 232, 240, 240, 257, 257, 259, 259, 278, 278, 290, 290, 298, 298, 315, 315, 324, 324]}, "(0, ζ, 0)": {"ζ = 0": [0, 0, 0, 55, 56, 57, 63, 72, 73, 75, 75, 79, 80, 81, 84, 97, 100, 116, 118, 122, 123, 130, 132, 142, 145, 151, 152, 159, 165, 166, 167, 174, 179, 181, 189, 192, 203, 216, 217, 220, 225, 226, 228, 228, 245, 247, 248, 264, 264, 267, 277, 281, 285, 293, 295, 297, 311, 319, 323, 323], "ζ = 1/4*": [51, 51, 64, 68, 70, 70, 78, 79, 83, 90, 92, 98, 99, 103, 105, 107, 115, 115, 115, 118, 119, 126, 127, 140, 151, 154, 161, 162, 164, 168, 175, 175, 177, 177, 182, 196, 196, 213, 218, 225, 228, 231, 234, 239, 240, 245, 251, 259, 262, 266, 282, 285, 286, 289, 289, 292, 311, 314, 317, 320], "ζ = 1/2": [69, 69, 70, 70, 74, 74, 77, 77, 86, 86, 87, 87, 95, 95, 103, 103, 124, 124, 132, 132, 142, 142, 152, 152, 159, 159, 161, 161, 172, 172, 181, 181, 181, 181, 192, 192, 203, 203, 204, 204, 208, 208, 247, 247, 247, 247, 255, 255, 276, 276, 280, 280, 290, 290, 295, 295, 309, 309, 317, 317]}, "(0, 0, ζ)": {"ζ = 0": [0, 0, 0, 55, 56, 57, 63, 72, 73, 74, 75, 79, 80, 81, 84, 97, 100, 116, 122, 123, 125, 132, 133, 142, 151, 152, 157, 159, 163, 165, 166, 167, 181, 184, 187, 189, 192, 203, 217, 220, 224, 225, 226, 228, 245, 247, 248, 264, 264, 266, 277, 278, 285, 295, 297, 303, 319, 322, 323, 323], "ζ = 1/4*": [16, 18, 31, 46, 48, 63, 68, 73, 74, 74, 75, 76, 79, 81, 85, 86, 102, 114, 118, 122, 131, 135, 136, 140, 150, 152, 159, 160, 163, 164, 165, 165, 182, 185, 186, 188, 192, 198, 221, 223, 225, 225, 226, 231, 241, 244, 253, 264, 264, 267, 273, 276, 287, 292, 300, 304, 319, 322, 322, 323], "ζ = 1/2": [32, 32, 34, 34, 61, 61, 68, 68, 72, 72, 74, 74, 80, 80, 82, 82, 109, 109, 116, 116, 137, 137, 138, 138, 151, 151, 161, 161, 162, 162, 164, 164, 183, 183, 187, 187, 193, 193, 222, 222, 226, 226, 235, 235, 237, 237, 261, 261, 264, 264, 272, 272, 290, 290, 303, 303, 321, 321, 323, 323]}}, "density_of_states": {"bin_width_cm-1": 20, "percent_of_modes": [0, 1, 3, 12, 9, 7, 7, 6, 10, 8, 5, 7, 5, 6, 8, 6, 1]}, "mean_frequency_cm-1": 176, "mean_frequency_by_element_cm-1": {"La": 98, "In": 120, "S": 221}, "debye_temperature_of_the_mean_frequency_K": 338, "widest_gap_cm-1": 0, "zero_point_energy_meV_per_atom": 32.8, "vibrational_free_energy_meV_per_atom": {"50 K": 32, "100 K": 29, "200 K": 10, "298 K": -19, "600 K": -151, "1000 K": -386}, "vibrational_entropy_J_per_K_mol_atoms": {"50 K": 3.5, "100 K": 11.1, "200 K": 24.0, "298 K": 33.0, "600 K": 49.8, "1000 K": 62.3}, "isochoric_heat_capacity_J_per_K_mol_atoms": {"50 K": 7.0, "100 K": 15.1, "200 K": 21.5, "298 K": 23.2, "600 K": 24.5, "1000 K": 24.8}, "isochoric_specific_heat_at_298_K_J_per_g_K": 0.332, "mean_on_site_force_constant_N_per_m": {"La": 91, "In": 126, "S": 100}, "rms_displacement_along_one_axis_at_298_K_Å": {"La": 0.09, "In": 0.092, "S": 0.09}, "rms_displacement_along_one_axis_at_0_K_Å": {"La": 0.038, "In": 0.039, "S": 0.052}, "rms_displacement_by_axis_at_298_K_Å": {"La": {"a": 0.098, "b": 0.078, "c": 0.093}, "In": {"a": 0.098, "b": 0.092, "c": 0.085}, "S": {"a": 0.092, "b": 0.089, "c": 0.09}}}, "ground_state": {"method": "r²SCAN", "program": "dft", "energy_above_hull_meV_per_atom": 20, "magnetic_order": "none"}, "notes_on_the_results": {"notes": ["The zone's boundary is listed only where a wave doubles the cell. The softest mode there has 44% of its kinetic energy on La, 32% on In and 25% on S, and moves the atoms mostly along a.", "The spectrum has no gap wider than 6 cm⁻¹."]}, "run_times": {"this_property": ["r²SCAN single point (20 atoms, 64 k-points): 27 s on 4 vCPUs (AMD EPYC).", "r²SCAN single point, 82 runs: from 16 s (20 atoms, 64 k-points) to 43 s (40 atoms, 32 k-points) on 16 vCPUs (AMD EPYC), summing to 43 min.", "r²SCAN DFPT permittivity and Born charges with their ground state (20 atoms, 36 k-points, further k-points of its own for the field's response): 46 s on 16 vCPUs (AMD EPYC).", "phonopy, phonon spectrum and thermal properties from given force constants (20 atoms): 4 s on 4 vCPUs (AMD EPYC).", "phonopy, phonon density of states from given force constants (20 atoms): 2 s on 4 vCPUs (AMD EPYC).", "phonopy, phonon dispersion from given force constants (20 atoms): 1 s on 4 vCPUs (AMD EPYC).", "Together these used 12 vCPU-hours."]}}